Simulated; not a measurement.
{"formula": "La4Zn3Si", "space_group": "P4/mmm", "property": "optical response and colour of a metal", "method": {"name": "r²SCAN", "program": "dft", "known_error": "In our tests on 21 metals, its reflectance near 633 nm missed the measured one by 4 percentage points in the median, but by 19 to 28 in copper, TiN and AuAl₂, and in an earlier test by 38 in VN."}, "notes": ["The spectrum is that of independent particles, without local fields or spin–orbit coupling. The free electrons' damping isn't calculated, but taken as 0.1 eV. The transitions between bands are smeared by 0.1 eV, and their lifetimes, which would smooth peaks and dips, are left out.", "A reflectance is a flat surface's at normal incidence, and the colour is that of its mirror reflection in daylight. They and ε are means over polarisations. The film is free-standing and has that mean ε, and the sunlight is AM1.5G. The sphere is far smaller than the wavelength, and a value for a range is a mean over photon energy. The dip is the lowest clear local minimum from 390 to 750 nm, and its place is only rough.", "r²SCAN misplaces the f levels of La, so the transitions from or to them are unreliable.", "The lowest plasmon is taken as the first energy at which ε₁ rises through zero with an ε₂ under 2, or under 5 if that zero is sharp. The strongest peak of energy loss can lie far higher. Over 8 eV ε₁ often grazes zero, so the plasmon can be many eV wide, and another zero could have counted. Its energy hasn't been tested against measurement."], "values": {"unscreened_plasma_energy_of_free_electrons_eV": 2.69, "least_unscreened_plasma_energy_over_polarisations_eV": 2.4, "polarisation_of_plasmon_and_onset": "across c", "lowest_plasmon_eV": 11.93, "interband_onset_eV": null, "reflectance_percent": {"450 nm": 57, "550 nm": 59, "633 nm": 59, "650 nm": 58}, "permittivity_at_633_nm": {"ε1": -3.4, "ε2": 22}, "dip_in_reflectance": {"wavelength_nm": 700, "reflectance_percent": 57}, "interband_ε2": {"0.5 eV": 78, "0.75 eV": 49, "1 eV": 35, "1.25 eV": 34, "1.5 eV": 26, "2 eV": 22, "3 eV": 11, "5 eV": 5.5}, "plasmonic_quality_−ε1/ε2_at_633_nm": 0.15, "colour_CIELAB": {"L*": 81, "a*": -2, "b*": 2, "C*": 3}, "sunlight_absorbed_by_an_opaque_piece_percent": 39, "daylight_through_a_10_nm_film_percent": 22, "width_of_hyperbolic_range_eV": 0.0, "absorption_of_a_small_sphere_in_water_um2_per_um3": {"400 to 700 nm": 18, "700 to 1350 nm": 5.1}, "mean_interband_ε2_from_800_to_2500_nm": 42}, "structure": {"cell": {"a": 3.82, "c": 14.486}, "sites": [["La", "2g", 0, 0, 0.1256], ["La", "2g", 0, 0, 0.3895], ["Zn", "1c", 0.5, 0.5, 0], ["Zn", "2h", 0.5, 0.5, 0.2499], ["Si", "1d", 0.5, 0.5, 0.5]], "relaxed_in": "r²SCAN", "starting_structure": "a calculated one from the Alexandria database"}, "ground_state": {"method": "r²SCAN", "program": "dft", "energy_above_hull_meV_per_atom": 78, "magnetic_order": "none"}, "notes_on_the_results": {"notes": ["The free electrons' plasma energy is 2.69 eV (2.8 across c and 2.4 along c). The plasmon is given for light polarised across c, where the crystal conducts best. With the transitions between bands, the lowest plasmon lies at 11.93 eV, where that polarisation's ε₁ rises through zero and ε₂, with the free electrons' part, is 0.36.", "For light polarised across c, the ε₂ of the transitions between bands is already over 1 at 0.3 eV, the lowest energy that is looked at, so no onset is given. A clear window, in which it stays under 1 just above the plasmon, is looked for only where the plasmon lies under 5 eV.", "The absorption of a small sphere of it in water has no strong, clear peak between 0.5 and 5 eV, but rises to 88 μm² per μm³ by 5 eV. The sphere's plasmon needs ε₁ near −3.5 and a small ε₂.", "From 0.92 eV to 1.34 eV, ε₁ is negative for one polarisation and positive for another, and that is the widest of several such stretches. But to count as hyperbolic it has to be larger in size than ε₂ in both, and no such range is 0.05 eV wide. Within that stretch it comes nearest at 1.24 eV, where ε is −5.7 + 32i across c and 6.6 + 38i along c."]}, "run_times": {"this_property": ["r²SCAN single point with independent-particle optics (8 atoms, 256 k-points, 128-point k-mesh for the optics, 152 bands, k·p interpolation between the k-points): 2.1 min on 4 vCPUs (Intel Xeon)."]}}